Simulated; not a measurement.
{"step": "Ti(NH2)CpCl* → TiCp(NH)Cl* + H*", "abbreviations": {"Cp": "cyclopentadienyl, C5H5"}, "face": "TiN(100)", "about": "Part of a network of reactions for the thermal atomic layer deposition of TiN on itself. The slab was cut from the crystal at rev-vdW-DF2's lattice (a = 4.230 Å), and is 6.4 Å thick, with its lowest 50% of atoms held and N and Ti outermost. In rev-vdW-DF2 it had the lowest surface energy of 6 endings with the film's own formula, of 6 low-index faces that aren't polar, each in its smallest cell. In rev-vdW-DF2's tests of this slab with Cl, CO and an adatom, a finer k-mesh than the energies' moved an energy of adsorption by up to 0.03 eV (1.4%), a wider cell (where the site was the same) by 0.010 eV (0.5%), and more held layers by 0.12 eV (6.2%), where the percentages are of those energies' mean size. Its low work function can bring the program's warning of density in the vacuum, but 7.5 Å more vacuum moved the energies of NH₃, NH₂ and Br by under 0.001 eV (0.1% of their binding). Vibrations are taken on a rigid slab, so by the reduced mass the stretch of a bond to one of its N, other than H's, can be a quarter or more too low.", "method": "Plane-wave PAW DFT in our DFT code. rev-vdW-DF2 made the structures and vibrations, from starts that learned potentials proposed, and r²SCAN+rVV10, optB88-vdW and RPBE are single points on those structures. optB88-vdW is close kin to rev-vdW-DF2, so their agreement shows little, and RPBE has no dispersion, so it binds large fragments too weakly. A star marks what is adsorbed. Each fragment is alone in its cell on a clean face, where a film that grows is crowded and rough. Energies are electronic, with no zero-point energy unless they say so. The slab is Ti48N48, with its lowest 48 atoms held, in a cell of 1.07 nm² by 25 Å, with a dipole correction. Its k-mesh is 2×2 shifted for structures and 3×3 for energies, which are extrapolated from a Gaussian smearing of 0.2 eV. Each energy had a search for lower electronic states. rev-vdW-DF2's also tested for a magnet, and the other methods have spin only where it found one. Wavenumbers are with the slab held still, so by the reduced mass the stretch of a bond to one of its atoms is too low, by up to about half where that atom is much the lighter. Reactants and products are each at their lowest found, and apart, from runs that aren't among those timed here. Atoms count as bonded within 1.22 times the sum of their covalent radii plus 0.1 Å, and hollows of different stacking aren't told apart.", "search": "The learned potential PET-MAD began 18 scans and 40 guesses with the bonds half made, and refined the lowest, which it also tried at 24 other places. Another learned potential climbed from 32 copies of the lowest tops. DFT tried 3 of the lowest paths, and a lower one may exist. Moves between sites and conformers are taken to be faster than the step. One calculator jumped between all these structures, which is the likely cause of any warning on its trajectory's energy.", "known_errors": ["Against 15 barriers of small molecules on Ru, Rh, Ir and NiAl, derived from measurements (three are those of functionals that match molecular beams, one of them RPBE), the mean absolute error was 0.41 eV (46% of the mean size) in rev-vdW-DF2, 0.50 (55%) in r²SCAN+rVV10, 0.35 (39%) in optB88-vdW and 0.16 (18%) in RPBE. On average rev-vdW-DF2 put the 7 from the gas 0.56 eV (77%) too low, the 5 splittings on the surface 0.29 eV (31%) too low and the 3 recombinations 0.28 eV (22%) too high. In rev-vdW-DF2, 29 differences between them of over 0.2 eV (0.87 on average) were 58% off, and 86% had the right sign. So rev-vdW-DF2 missed our pass mark (0.2 eV and 25%, with differences under 50% off and 85% right in sign). RPBE met it. Trends between faces are barely tested. No measured case had a halogen, a precursor or a large ligand, or was on Mo or a silicide.", "In all 26 whole reactions that were checked against tabulated enthalpies (of metal halides, carbonyls and RuO₄), all four methods put the way from the gaseous precursor to the film too far uphill, by a mean 1.6 to 1.9 eV a molecule (47% to 57% of the mean size). Their spread doesn't show this error, and how it's shared among the steps is unknown.", "A random 162 steps were searched again on PET-MAD alone, about three times as hard and from another seed. In rev-vdW-DF2 its top was over 0.1 eV lower (about 14% of a typical barrier) in 24, and that much higher in 11. Only 10 of the lower ones were converged saddles that lead to the products, and those were at most 0.5 eV lower.", "As a test of the program alone, VASP made r²SCAN+rVV10 single points on the same structures for 1099 steps of smaller fragments without spin. Its barriers differed from our DFT code's by a mean 0.004 eV (0.6% of their mean size), and by at most 0.03."], "outcome": "The top is a saddle that was converged on DFT's forces, with a negative curvature along its mode. DFT relaxations from its two sides gave the structures before and after it. Those could stop at 0.05 eV/Å, so either may be a shelf and no true minimum.", "top_above_the_reactants_eV": {"rev-vdW-DF2": 1.02, "r²SCAN+rVV10": 1.06, "optB88-vdW": 1.09, "RPBE": 1.09, "range": "0.07 eV, 7% of their mean size (0.07 eV without RPBE)"}, "reaction_energy_eV": {"rev-vdW-DF2": 0.52, "r²SCAN+rVV10": 0.36, "optB88-vdW": 0.42, "RPBE": 0.42, "range": "0.16 eV, 37% of their mean size (0.16 eV without RPBE)", "signs": "agree"}, "rates": {"about": "By transition-state theory, at kT/h over the highest in free energy of the top and the two sides, with no tunnelling, diffusion or count of equivalent paths. Where two fragments meet, a constant is per site, and is to be multiplied by both coverages. The adsorbate's atoms vibrate harmonically on a rigid slab, with imaginary modes and those under 50 cm⁻¹ raised to that, which understates the entropy of what is loosely bound.", "°C": [200, 300, 400], "forward": {"rev-vdW-DF2_zero_point_change_to_the_top_eV": -0.15, "rev-vdW-DF2_prefactor_over_the_top_at_300_°C_per_s": "3.4e+12", "log10_rate_constant_per_s": {"rev-vdW-DF2": [3.2, 4.8, 6.0], "r²SCAN+rVV10": [2.7, 4.5, 5.7], "optB88-vdW": [2.5, 4.3, 5.5], "RPBE": [2.5, 4.2, 5.5], "range": [0.7, 0.6, 0.5], "range_without_RPBE": [0.7, 0.5, 0.5]}}, "backward": {"rev-vdW-DF2_zero_point_change_to_the_top_eV": 0.02, "rev-vdW-DF2_prefactor_over_the_top_at_300_°C_per_s": "4.1e+12", "log10_rate_constant_per_s": {"rev-vdW-DF2": [7.0, 8.0, 8.7], "r²SCAN+rVV10": [4.9, 6.2, 7.2], "optB88-vdW": [5.2, 6.5, 7.4], "RPBE": [5.3, 6.6, 7.5], "range": [2.1, 1.8, 1.5], "range_without_RPBE": [2.1, 1.8, 1.5]}}}, "in_rev-vdW-DF2": {"apart": {"Ti(NH2)CpCl*": "Ti to 1 N and 4 Ti; Cl to 1 Ti; N to 1 Ti", "TiCp(NH)Cl*": "Ti to 1 N and 4 Ti; Cl to 1 Ti; N to 1 Ti", "H*": "H to 1 Ti"}, "along_the_path": {"before": {"eV_against_the_top_on_the_structures_mesh": -1.02, "parting_N13–H15_Å": 1.03, "bonded": "Ti to 1 N and 4 Ti; Cl to 1 Ti; N to 1 Ti"}, "top": {"eV_against_the_top_on_the_structures_mesh": 0.0, "parting_N13–H15_Å": 1.39, "bonded": "Ti to 1 N and 4 Ti; Cl to 1 Ti; N to 1 Ti; H to 1 N and 1 Ti"}, "after": {"eV_against_the_top_on_the_structures_mesh": -0.3, "parting_N13–H15_Å": 2.13, "bonded": "Ti to 1 N and 4 Ti; Cl to 1 Ti; N to 1 Ti; H to 1 N"}}, "at_the_top": {"bonds_to_the_slab_Å": {"Ti1–N(s)": [2.03], "Ti1–Ti(s)": [2.91, 3.01, 3.18, 3.29], "Cl12–Ti(s)": [2.56], "N13–Ti(s)": [2.1], "H15–N(s)": [1.28], "H15–Ti(s)": [2.07]}, "own_bonds_Å": {"Ti1–C2": 2.41, "Ti1–C4": 2.41, "C2–C4": 1.42, "Ti1–C6": 2.38, "C4–C6": 1.41, "Ti1–C8": 2.35, "C6–C8": 1.43, "Ti1–C10": 2.37, "C2–C10": 1.41, "C8–C10": 1.43, "Ti1–Cl12": 2.38, "Ti1–N13": 1.9}, "bader_charge_e": -0.08, "bader_charges_e": {"Ti1": 1.68, "C2": -0.12, "C4": -0.12, "C6": -0.17, "C8": -0.24, "C10": -0.12, "Cl12": -0.68, "N13": -1.3}, "work_function_eV": {"clean": 3.17, "with_it": 3.27}, "d_band_centre_of_the_bonded_atoms_when_clean_eV": 0.79, "largest_move_of_a_slab_atom_Å": 0.18, "wavenumbers_cm-1": "1432i 51 80 88 103 124 156 180 201 272 299 320 351 377 470 563 598 600 657 709 773 781 813 827 830 885 895 984 999 1043 1053 1114 1136 1236 1342 1358 1394 1414 1424 3036 3127 3132 3143 3152 3408", "structure_Å": "Ti1 0.00 0.00 2.10; C2 0.23 -0.72 4.39; H3 0.71 -0.05 5.11; C4 -1.16 -0.73 4.08; H5 -1.91 -0.08 4.52; C6 -1.38 -1.68 3.06; H7 -2.34 -1.96 2.63; C8 -0.11 -2.26 2.72; H9 0.05 -3.15 2.11; C10 0.87 -1.66 3.56; H11 1.94 -1.88 3.54; Cl12 -1.02 2.11 2.50; N13 1.77 0.68 1.99; H14 2.56 0.67 2.63; H15 1.64 1.80 1.18; Ti(s) 0.20 -2.28 -0.10; Ti(s) -0.72 2.00 -0.04; Ti(s) 1.95 0.16 -0.04; Ti(s) -2.35 -0.57 -0.13; N(s) -0.21 -0.14 0.09; N(s) 1.46 2.40 0.07"}}, "run_times": ["a search for a fragment's poses with the learned potential PET-MAD (111 atoms): 683 s on 16 vCPUs (AMD EPYC).", "a search for a step's saddles with the learned potential PET-MAD (111 atoms): 919 s on 16 vCPUs (Intel Xeon).", "rev-vdW-DF2 search for a saddle and its ends in our DFT code, with the learned potential PET-MAD choosing the steps, 2 runs (111 atoms): 1,295 to 1,573 s each on 16 vCPUs (Intel Xeon).", "rev-vdW-DF2 relaxation of a slab in our DFT code (96 atoms): 72 s on 16 vCPUs (Intel Xeon).", "rev-vdW-DF2 single point on a slab in our DFT code, with a search for lower electronic states, 3 runs (96 to 111 atoms): 53 to 339 s each on 16 vCPUs (AMD EPYC, Intel Xeon).", "r²SCAN+rVV10 single point on a slab in our DFT code, with a search for lower electronic states, 2 runs (96 to 111 atoms): 141 to 359 s each on 16 vCPUs (AMD EPYC, Intel Xeon).", "optB88-vdW single point on a slab in our DFT code, with a search for lower electronic states, 2 runs (96 to 111 atoms): 53 to 72 s each on 16 vCPUs (AMD EPYC).", "RPBE single point on a slab in our DFT code, with a search for lower electronic states, 2 runs (96 to 111 atoms): 125 to 171 s each on 16 vCPUs (Intel Xeon).", "searches for saddles and their ends with a learned potential, and not DFT (111 atoms): 24 s on one shared H100.", "rev-vdW-DF2 force constants of an adsorbate by finite differences in our DFT code, 3 runs (111 atoms): 663 to 893 s each on 16 vCPUs (AMD EPYC, Intel Xeon)."]}